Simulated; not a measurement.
{"formula": "CaN2I2", "space_group": "C2/m", "property": "spin–orbit splittings at the band edges", "method": {"name": "r²SCAN with spin–orbit coupling", "program": "dft", "known_error": "In our tests on 11 semiconductors with no atom heavier than tellurium, r²SCAN's split-off energies were typically 5% under the measured ones (in Carrier and Wei, arXiv:cond-mat/0403409), while its gaps are usually too narrow, and its spin splittings have had only one test against measurement (Sakano et al., arXiv:1205.3005)."}, "notes": ["The bands, and so the gap, were made self-consistent with spin–orbit coupling, with no atom moved.", "The crystal has an inversion, which with time reversal keeps every level twofold, so no band's spins are split.", "Coordinates of k are in the reciprocal axes of the conventional cell.", "The remaining notes are on the crystal's structure and ground state.", "The gap in r²SCAN+rVV10 is typically 20 to 30% too narrow, by our tests.", "With spin–orbit coupling a gap in r²SCAN+rVV10 is usually too narrow, so it needn't be nearer the real one than the gap without."], "caution": "Some of these results are doubtful; see the notes after them.", "structure": {"cell": {"a": 7.692, "b": 4.463, "c": 9.854, "beta": 91.09}, "sites": [["Ca", "2a", 0, 0, 0], ["N", "4i", 0.0701, 0, 0.5107], ["I", "4i", 0.3383, 0, 0.1808]], "relaxed_in": "r²SCAN+rVV10", "starting_structure": "a calculated one from the Alexandria database"}, "values": {"r²SCAN_gap_without_the_coupling_eV": 4.24, "r²SCAN_gap_with_the_coupling_eV": 3.9, "valence_top_at": "Γ", "conduction_bottom_at": "zone-boundary point k = (0.5, 0.5, 0)", "valence_spin_splitting_meV": 0, "valence_spin_splitting_coefficient_α_eV_Å": 0, "conduction_spin_splitting_meV": 0, "conduction_spin_splitting_coefficient_α_eV_Å": 0}, "ground_state": {"method": "r²SCAN+rVV10", "program": "dft", "energy_above_hull_meV_per_atom": 13, "magnetic_order": "none"}, "notes_on_the_results": {"notes": ["Without the coupling, the valence edge at Γ has three levels within 331 meV. With it, the second pair of levels there lies 216 meV lower than the first, and the third 700 meV lower. The closest fit to one threefold level has a split-off energy of 520 meV. That doesn't count as a value, since levels so far apart may be unrelated, and fit by chance.", "Without the coupling, the conduction edge isn't a threefold level that lies clear of the other bands, so it gets no split-off energy.", "The remaining notes are on the crystal's structure and ground state.", "The crystal's relaxation moved far from the starting structure."]}, "run_times": {"this_property": ["r²SCAN single point, 2 runs (5 atoms): 6 s (50 k-points) and 15 s (243 k-points) on 4 vCPUs (Intel Xeon).", "r²SCAN single point with band energies, 3 runs (5 atoms, 50 k-points): from 12 s (bands at 15 k-points) to 16 s (bands at 122 k-points) on 4 vCPUs (Intel Xeon), summing to 43 s.", "r²SCAN+SOC single point with band energies (5 atoms, 50 k-points, with a search for the band edges over many further k-points): 5 s on 16 vCPUs (AMD EPYC).", "Together these used 5.6 vCPU-minutes."]}}